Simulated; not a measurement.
{"formula": "Pd5SbP", "space_group": "P4/mmm", "property": "relaxed structure and formation energy", "method": {"name": "r²SCAN", "program": "dft", "known_error": "On compounds other than oxides and halides in our tests, it missed measured formation enthalpies by 0.06 eV per atom and volumes by 1.6% on average. Its competing phases and elements may have used any of our builds. Put on one zero, their energies agreed within 0.13 meV per atom in nine of ten, but about one magnetic run in fifty ended in another state."}, "notes": ["A learned potential took the relaxation's first steps, and DFT finished it. No distortion of lower symmetry was looked for, except any that an order of spins or orbitals brings, so the crystal may be unstable against one.", "The values with spin–orbit coupling rest on a further run, with no atom moved. All the others leave it out.", "The hull is built from a list of measured and predicted phases of these elements, in the same method. Most of those were relaxed by a learned potential and then loosely by DFT, which in a few left the potential's cell as it was.", "In our tests the cohesive energies of 22 transition metals missed by 0.4 eV per atom on average, and a compound carries its elements' errors in proportion.", "The states at the Fermi level are averaged over about 0.1 eV.", "A label such as Pd1 counts that element's sites, in the structure's order.", "Our list of phases has no other structure of this formula, so none was compared."], "values": {"formation_energy_eV_per_atom": -0.475, "energy_above_hull_meV_per_atom": 8, "cohesive_energy_eV_per_atom": 4.25, "band_gap_eV": 0.0, "states_at_fermi_level_per_eV_per_atom": 0.6, "unenhanced_sommerfeld_coefficient_mJ_per_K2_per_mol_of_atoms": 1.42, "density_g_per_cm3": 10.29, "volume_Å3_per_atom": 15.79, "magnetic_order": "none", "formation_energy_with_spin_orbit_eV_per_atom": -0.469, "band_gap_with_spin_orbit_eV": 0.0, "states_at_fermi_level_with_spin_orbit_per_eV_per_atom": 0.55, "dimensions_of_bonding": 3, "is_polar": false, "nearest_neighbours_Å": {"Pd–P": 2.42, "Pd–Sb": 2.8}, "neighbours": {"Pd1": "4 Sb at 2.80 Å and 8 Pd at 2.91 Å [cuboctahedron]", "Pd2": "2 P at 2.42 Å (109° apart), 7 Pd (5 at 2.80 and 2 at 2.91 Å) and 2 Sb at 2.91 Å", "Sb": "12 Pd (4 at 2.80 and 8 at 2.91 Å) [cuboctahedron]", "P": "8 Pd at 2.42 Å [PPd₈ cube]"}, "shortest_distances_of_other_pairs_Å": {"Sb–Sb": 3.96}, "lowest_mixture_of_other_formulas": [{"formula": "Pd3P", "space_group": "Pnma", "share_of_atoms": 0.571, "formation_energy_eV_per_atom": -0.509, "structure_is_from": "the Materials Project"}, {"formula": "Pd2Sb", "space_group": "Cmc2_1", "share_of_atoms": 0.429, "formation_energy_eV_per_atom": -0.446, "structure_is_from": "the Materials Project"}], "energy_above_that_mixture_meV_per_atom": 8}, "structure": {"cell": {"a": 3.957, "c": 7.058}, "sites": [["Pd", "1a", 0, 0, 0], ["Pd", "4i", 0, 0.5, 0.3016], ["Sb", "1c", 0.5, 0.5, 0], ["P", "1b", 0, 0, 0.5]], "relaxed_in": "r²SCAN", "before_relaxation": {"source": "a calculated one, made by putting other elements into a structure from the Materials Project or the Crystallography Open Database and relaxing it with the learned potential PET-OMat", "space_group": "P4/mmm", "cell": {"a": 3.986, "c": 7.084}, "sites": [["Pd", "1a", 0, 0, 0], ["Pd", "4i", 0, 0.5, 0.3025], ["Sb", "1c", 0.5, 0.5, 0], ["P", "1b", 0, 0, 0.5]]}}, "notes_on_the_results": {"notes": ["The formation energy is relative to fcc Pd (ferromagnetic in r²SCAN, unlike the real metal; the moments lower that metal by about 10 meV per Pd atom), rhombohedral Sb and black P (measured enthalpies usually start from red P or else from white P, which lies higher).", "The relaxed crystal is itself among the listed phases, one built by analogy with a form of Pd₅SbAs.", "No lower state came from starting with parallel spins."]}, "run_times": {"relaxation_and_ground_state": ["r²SCAN single point, 5 runs (7 atoms): from 5 s (294 k-points, light settings) to 14 s (810 k-points) on 4 vCPUs (AMD EPYC), summing to 48 s.", "r²SCAN relaxation (7 atoms, 384 k-points, 5 steps): 17 s on 4 vCPUs (AMD EPYC).", "r²SCAN single point with band energies (7 atoms, 384 k-points, bands at 205 k-points): 18 s on 4 vCPUs (AMD EPYC).", "r²SCAN single point with density of states (7 atoms, 216 k-points, 1,728-point k-mesh for the density of states): 19 s on 4 vCPUs (AMD EPYC).", "r²SCAN+SOC single point with density of states (7 atoms, 216 k-points, 1,728-point k-mesh for the density of states): 16 s on 16 vCPUs (AMD EPYC).", "Together these used 11 vCPU-minutes."]}}